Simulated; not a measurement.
{"formula": "BaAl2S4", "space_group": "I422", "property": "band gap under pressure", "method": {"name": "r²SCAN+rVV10, from cells of slightly less and more volume with the shape and atoms relaxed, at 0 K", "program": "dft", "known_error": "In our tests of r²SCAN on nine mostly stiff crystals without moments, the gap's dE/d ln V was on average 1.0 eV from the measured one and its dE/dP 7 meV per GPa, though a soft crystal's error per GPa can be many times that."}, "notes": ["The remaining notes are on the crystal's structure and ground state.", "The gap in r²SCAN+rVV10 is typically 20 to 30% too narrow, by our tests."], "caution": "Some of these results are doubtful; see the notes after them.", "values": {"gap_slope_with_pressure_meV_per_GPa": 15.6, "gap_slope_with_log_volume_eV": -0.59, "least_direct_gap_slope_with_log_volume_eV": 0.42, "hydrostatic_bulk_modulus_GPa": 37.5}, "structure": {"cell": {"a": 7.747, "c": 5.883}, "sites": [["Ba", "2a", 0, 0, 0], ["Al", "4c", 0, 0.5, 0], ["S", "8j", 0.1565, 0.6565, 0.25]], "relaxed_in": "r²SCAN+rVV10", "starting_structure": "a calculated one from the Open Quantum Materials Database"}, "ground_state": {"method": "r²SCAN+rVV10", "program": "dft", "energy_above_hull_meV_per_atom": 13, "band_gap_eV": 4.09, "magnetic_order": "none"}, "notes_on_the_results": {"notes": ["With 2% less and more volume (steps of 0.02 in ln V), and the shape and atoms relaxed, the pressure changes by +0.79 and −0.71 GPa, which is a bulk modulus of 37.5 GPa. Each 1% of volume changes a by 0.41% and c by 0.18%.", "The r²SCAN+rVV10 gap changes by +9 meV when squeezed and by −14 meV when stretched, so dE/d ln V is −0.59 eV and dE/dP is 15.6 meV per GPa.", "The least direct gap changes by −12 meV when squeezed and by +5 meV when stretched, so its dE/d ln V is 0.42 eV and its dE/dP is −11.2 meV per GPa. The two sides differ, so that slope is rough.", "A slope of under 1 eV in the volume is within the method's error, so even its sign is unsure.", "The remaining notes are on the crystal's structure and ground state.", "The crystal lies 13 meV per atom above another structure of this formula, one from OQMD in space group Fddd."]}, "run_times": {"this_property": ["r²SCAN+rVV10 relaxation in a fixed cell, 5 runs (7 atoms, 256 k-points): from 5 s (1 step) to 8 s (3 steps) on 16 vCPUs, summing to 33 s.", "r²SCAN+rVV10 single point with band energies, 3 runs (7 atoms): from 5 s (45 k-points, bands at 25 k-points) to 6 s (4×4×4 k-mesh, bands at 38 k-points) on 4 vCPUs (Intel Xeon), summing to 16 s.", "Together these used 9.9 vCPU-minutes."]}}